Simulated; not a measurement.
{"formula": "C18H12N6", "space_group": "P-1", "property": "electric field gradients and quadrupole couplings", "method": {"name": "r²SCAN+rVV10", "program": "dft", "known_error": "In our tests on 74 crystals, 83 quadrupole couplings of various elements lay typically 10% from the measured ones, and within 25% four times in five, though small ones can be far off."}, "notes": ["The gradients are for atoms at rest. Vzz is the tensor's principal value of largest size. A coupling is the size of eQVzz/h, for the isotope's tabulated quadrupole moment Q (Stone, IAEA, INDC(NDS)-0833, 2021). A site's number counts its element's sites in the structure's order.", "Our tests had no ²H, and no ¹⁴N in a molecule. Where water or a CH₃, NH₃ or NH₄ group turns, a measured coupling is an average, and can be far smaller.", "The remaining notes are on the crystal's structure and ground state.", "In a crystal of molecules, the gap in r²SCAN+rVV10 was typically 35 to 45% narrower than by G₀W₀ in our tests."], "values": {"sites": {"C1": {"Vzz_1e21_V_per_m2": 3.78, "asymmetry": 0.04}, "C2": {"Vzz_1e21_V_per_m2": 3.15, "asymmetry": 0.1}, "C3": {"Vzz_1e21_V_per_m2": 3.52, "asymmetry": 0.46}, "C4": {"Vzz_1e21_V_per_m2": 3.52, "asymmetry": 0.04}, "C5": {"Vzz_1e21_V_per_m2": 2.32, "asymmetry": 0.52}, "C6": {"Vzz_1e21_V_per_m2": 3.51, "asymmetry": 0.45}, "C7": {"Vzz_1e21_V_per_m2": 3.1, "asymmetry": 0.53}, "C8": {"Vzz_1e21_V_per_m2": 3.51, "asymmetry": 0.44}, "C9": {"Vzz_1e21_V_per_m2": 2.34, "asymmetry": 0.5}, "C10": {"Vzz_1e21_V_per_m2": 3.08, "asymmetry": 0.11}, "C11": {"Vzz_1e21_V_per_m2": 2.4, "asymmetry": 0.51}, "C12": {"Vzz_1e21_V_per_m2": 3.3, "asymmetry": 0.59}, "C13": {"Vzz_1e21_V_per_m2": 3.56, "asymmetry": 0.15}, "C14": {"Vzz_1e21_V_per_m2": 3.31, "asymmetry": 0.07}, "C15": {"Vzz_1e21_V_per_m2": 3.4, "asymmetry": 0.04}, "C16": {"Vzz_1e21_V_per_m2": 3.38, "asymmetry": 0.01}, "C17": {"Vzz_1e21_V_per_m2": 3.48, "asymmetry": 0.13}, "C18": {"Vzz_1e21_V_per_m2": 3.07, "asymmetry": 0.54}, "H1": {"Vzz_1e21_V_per_m2": 2.84, "asymmetry": 0.05, "isotope": "2H", "quadrupole_coupling_size_MHz": 0.196, "highest_NQR_line_MHz": 0.15}, "H2": {"Vzz_1e21_V_per_m2": 2.9, "asymmetry": 0.03, "isotope": "2H", "quadrupole_coupling_size_MHz": 0.2, "highest_NQR_line_MHz": 0.152}, "H3": {"Vzz_1e21_V_per_m2": 2.73, "asymmetry": 0.04, "isotope": "2H", "quadrupole_coupling_size_MHz": 0.188, "highest_NQR_line_MHz": 0.143}, "H4": {"Vzz_1e21_V_per_m2": 2.84, "asymmetry": 0.06, "isotope": "2H", "quadrupole_coupling_size_MHz": 0.196, "highest_NQR_line_MHz": 0.15}, "H5": {"Vzz_1e21_V_per_m2": 2.9, "asymmetry": 0.05, "isotope": "2H", "quadrupole_coupling_size_MHz": 0.201, "highest_NQR_line_MHz": 0.153}, "H6": {"Vzz_1e21_V_per_m2": 2.72, "asymmetry": 0.04, "isotope": "2H", "quadrupole_coupling_size_MHz": 0.188, "highest_NQR_line_MHz": 0.143}, "H7": {"Vzz_1e21_V_per_m2": 2.73, "asymmetry": 0.07, "isotope": "2H", "quadrupole_coupling_size_MHz": 0.188, "highest_NQR_line_MHz": 0.144}, "H8": {"Vzz_1e21_V_per_m2": 2.92, "asymmetry": 0.04, "isotope": "2H", "quadrupole_coupling_size_MHz": 0.202, "highest_NQR_line_MHz": 0.153}, "H9": {"Vzz_1e21_V_per_m2": 2.86, "asymmetry": 0.05, "isotope": "2H", "quadrupole_coupling_size_MHz": 0.198, "highest_NQR_line_MHz": 0.151}, "H10": {"Vzz_1e21_V_per_m2": 2.88, "asymmetry": 0.05, "isotope": "2H", "quadrupole_coupling_size_MHz": 0.199, "highest_NQR_line_MHz": 0.152}, "H11": {"Vzz_1e21_V_per_m2": 2.7, "asymmetry": 0.07, "isotope": "2H", "quadrupole_coupling_size_MHz": 0.187, "highest_NQR_line_MHz": 0.143}, "H12": {"Vzz_1e21_V_per_m2": 2.85, "asymmetry": 0.06, "isotope": "2H", "quadrupole_coupling_size_MHz": 0.197, "highest_NQR_line_MHz": 0.151}, "N1": {"Vzz_1e21_V_per_m2": -9.02, "asymmetry": 0.19, "Vzz_axis": "at 57° to its shortest bond (to C)", "isotope": "14N", "quadrupole_coupling_size_MHz": 4.46, "highest_NQR_line_MHz": 3.56}, "N2": {"Vzz_1e21_V_per_m2": -9.1, "asymmetry": 0.2, "Vzz_axis": "along c", "isotope": "14N", "quadrupole_coupling_size_MHz": 4.5, "highest_NQR_line_MHz": 3.6}, "N3": {"Vzz_1e21_V_per_m2": -10.2, "asymmetry": 0.33, "Vzz_axis": "at 58° to its shortest bond (to C)", "isotope": "14N", "quadrupole_coupling_size_MHz": 5.05, "highest_NQR_line_MHz": 4.21}, "N4": {"Vzz_1e21_V_per_m2": -9.23, "asymmetry": 0.22, "Vzz_axis": "at 57° to its shortest bond (to C)", "isotope": "14N", "quadrupole_coupling_size_MHz": 4.56, "highest_NQR_line_MHz": 3.67}, "N5": {"Vzz_1e21_V_per_m2": -10.1, "asymmetry": 0.32, "Vzz_axis": "at 57° to its shortest bond (to C)", "isotope": "14N", "quadrupole_coupling_size_MHz": 4.98, "highest_NQR_line_MHz": 4.14}, "N6": {"Vzz_1e21_V_per_m2": -10.2, "asymmetry": 0.35, "Vzz_axis": "at 58° to its shortest bond (to C)", "isotope": "14N", "quadrupole_coupling_size_MHz": 5.06, "highest_NQR_line_MHz": 4.24}}}, "structure": {"cell": {"a": 7.236, "b": 10.555, "c": 10.737, "alpha": 110.93, "beta": 102.09, "gamma": 108.44}, "sites": [["C", "2i", 0.0195, 0.3086, 0.2749], ["C", "2i", 0.0164, 0.3148, 0.4056], ["C", "2i", 0.0496, 0.3094, 0.7935], ["C", "2i", 0.0615, 0.8311, 0.8428], ["C", "2i", 0.0723, 0.8188, 0.5864], ["C", "2i", 0.0766, 0.8151, 0.4476], ["C", "2i", 0.1439, 0.958, 0.8233], ["C", "2i", 0.1871, 0.932, 0.3204], ["C", "2i", 0.188, 0.447, 0.9298], ["C", "2i", 0.2758, 0.4343, 0.0509], ["C", "2i", 0.3239, 0.0683, 0.3174], ["C", "2i", 0.3472, 0.7028, 0.0513], ["C", "2i", 0.413, 0.5646, 0.175], ["C", "2i", 0.4163, 0.206, 0.4401], ["C", "2i", 0.4499, 0.7023, 0.1761], ["C", "2i", 0.4304, 0.6823, 0.693], ["C", "2i", 0.46, 0.6673, 0.5658], ["C", "2i", 0.4734, 0.1748, 0.1913], ["H", "2i", 0.0778, 0.4101, 0.2632], ["H", "2i", 0.0775, 0.4203, 0.5011], ["H", "2i", 0.0662, 0.8436, 0.9484], ["H", "2i", 0.2039, 0.0692, 0.9121], ["H", "2i", 0.2402, 0.3245, 0.0456], ["H", "2i", 0.3324, 0.5886, 0.7046], ["H", "2i", 0.3641, 0.8092, 0.0522], ["H", "2i", 0.3876, 0.2106, 0.536], ["H", "2i", 0.3874, 0.5587, 0.4722], ["H", "2i", 0.4917, 0.5579, 0.2686], ["H", "2i", 0.4432, 0.1914, 0.731], ["H", "2i", 0.4984, 0.1586, 0.0918], ["N", "2i", 0.0462, 0.3148, 0.6706], ["N", "2i", 0.0602, 0.8117, 0.1957], ["N", "2i", 0.1528, 0.9539, 0.6995], ["N", "2i", 0.2001, 0.9403, 0.4491], ["N", "2i", 0.2233, 0.5791, 0.9291], ["N", "2i", 0.3516, 0.0524, 0.1942]], "relaxed_in": "r²SCAN+rVV10", "starting_structure": "a measured one from the Crystallography Open Database"}, "ground_state": {"method": "r²SCAN+rVV10", "program": "dft", "energy_above_hull_meV_per_atom": 233, "magnetic_order": "none"}, "notes_on_the_results": {"notes": ["By Löwdin's projections, N3's p orbital along the axis of Vzz holds 1.62 electrons, and the two across it 1.13 each on average; N5's p orbital along the axis of Vzz holds 1.62 electrons, and the two across it 1.13 each on average; N6's p orbital along the axis of Vzz holds 1.62 electrons, and the two across it 1.13 each on average. These counts move charge from anions to cations, so they compare only between sites with like neighbours, and to about 0.03 electron. In our tests such counts followed large changes of a gradient, but not always those of about 10%.", "The remaining notes are on the crystal's structure and ground state.", "Its volume ends 8% smaller than in the measured structure from which it began. The calculation leaves out thermal and zero-point expansion."]}, "run_times": {"this_property": ["r²SCAN+rVV10 single point with electric field gradients (72 atoms, 72 k-points): 48 s on 16 vCPUs (Intel Xeon).", "r²SCAN+rVV10 single point (72 atoms, 72 k-points): 47 s on 16 vCPUs (AMD EPYC).", "Together these used 25 vCPU-minutes."]}}